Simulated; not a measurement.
{"formula": "CsPbGaF6", "space_group": "P312", "property": "spin–orbit splittings at the band edges", "method": {"name": "r²SCAN with spin–orbit coupling", "program": "dft", "known_error": "In our tests on 11 semiconductors with no atom heavier than tellurium, r²SCAN's split-off energies were typically 5% under the measured ones (in Carrier and Wei, arXiv:cond-mat/0403409), while its gaps are usually too narrow, and its spin splittings have had only one test against measurement (Sakano et al., arXiv:1205.3005)."}, "notes": ["The bands, and so the gap, were made self-consistent with spin–orbit coupling, with no atom moved.", "Coordinates of k are in the reciprocal axes of the conventional cell.", "The remaining notes are on the crystal's structure and ground state.", "Without spin–orbit coupling, the gap in r²SCAN of a halide of Tl or Pb is typically about 10% too narrow.", "With spin–orbit coupling a gap in r²SCAN is usually too narrow, so it needn't be nearer the real one than the gap without."], "values": {"r²SCAN_gap_without_the_coupling_eV": 4.9, "r²SCAN_gap_with_the_coupling_eV": 4.59, "valence_top_at": "near k = (0.67, −0.33, 0.42)", "conduction_bottom_at": "A", "valence_spin_splitting_meV": 4, "conduction_spin_splitting_meV": 0, "conduction_spin_splitting_coefficient_α_eV_Å": "under 0.05"}, "structure": {"cell": {"a": 6, "c": 6.091}, "sites": [["Cs", "1a", 0, 0, 0], ["Pb", "1d", "1/3", "2/3", 0.5], ["Ga", "1f", "2/3", "1/3", 0.5], ["F", "6l", 0.4136, 0.0659, 0.6789]], "relaxed_in": "r²SCAN", "starting_structure": "a calculated one from the Alexandria database"}, "ground_state": {"method": "r²SCAN", "program": "dft", "energy_above_hull_meV_per_atom": 53, "magnetic_order": "none"}, "notes_on_the_results": {"notes": ["Without the coupling, neither edge is a threefold level that lies clear of the other bands, so no split-off energy is given.", "Spins at the valence edge: the band's two branches lie 4.5 meV apart. The edge is a valley away from the k-points at which time reversal makes them meet, so it has no linear coefficient.", "Spins at the conduction edge: the band's two branches lie within 1 meV of each other. Near A they have no splitting that is linear in k, or one with a coefficient under 0.05 eV Å. The fit gives about 0.038, which is too small to be resolved here."]}, "run_times": {"this_property": ["r²SCAN+SOC single point with band energies (9 atoms, 4×4×4 k-mesh, with a search for the band edges over many further k-points): 30 s on 16 vCPUs (Intel Xeon)."]}}